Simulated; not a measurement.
{"formula": "TaMoN", "space_group": "P4/nmm", "property": "optical response and colour of a metal", "method": {"name": "r²SCAN", "program": "dft", "known_error": "In our tests on 21 metals, its reflectance near 633 nm missed the measured one by 4 percentage points in the median, but by 19 to 28 in copper, TiN and AuAl₂, and in an earlier test by 38 in VN."}, "notes": ["The spectrum is that of independent particles, without local fields or spin–orbit coupling. The free electrons' damping isn't calculated, but taken as 0.1 eV. The transitions between bands are smeared by 0.1 eV, and their lifetimes, which would smooth peaks and dips, are left out.", "A reflectance is a flat surface's at normal incidence, and the colour is that of its mirror reflection in daylight. They and ε are means over polarisations. The film is free-standing and has that mean ε, and the sunlight is AM1.5G. The sphere is far smaller than the wavelength, and a value for a range is a mean over photon energy. The dip is the lowest clear local minimum from 390 to 750 nm, and its place is only rough.", "The lowest plasmon is taken as the first energy at which ε₁ rises through zero with an ε₂ under 2, or under 5 if that zero is sharp."], "structure": {"origin_choice": 2, "cell": {"a": 3.077, "c": 7.814}, "sites": [["Ta", "2c", 0.25, 0.25, 0.1664], ["Mo", "2c", 0.25, 0.25, 0.597], ["N", "2c", 0.25, 0.25, 0.8768]], "relaxed_in": "r²SCAN", "starting_structure": "a measured one from the Crystallography Open Database"}, "values": {"unscreened_plasma_energy_of_free_electrons_eV": 5.53, "least_unscreened_plasma_energy_over_polarisations_eV": 2.05, "polarisation_of_plasmon_and_onset": "across c", "lowest_plasmon_eV": null, "interband_onset_eV": null, "reflectance_percent": {"450 nm": 45, "550 nm": 55, "633 nm": 61, "650 nm": 62}, "permittivity_at_633_nm": {"ε1": 4.1, "ε2": 19}, "dip_in_reflectance": {"wavelength_nm": 420, "reflectance_percent": 44}, "interband_ε2": {"0.5 eV": 9.3, "0.75 eV": 7.6, "1 eV": 9.1, "1.25 eV": 25, "1.5 eV": 33, "2 eV": 18, "3 eV": 16, "5 eV": 16}, "colour_CIELAB": {"L*": 79, "a*": 2, "b*": 10, "C*": 10}, "sunlight_absorbed_by_an_opaque_piece_percent": 43, "daylight_through_a_10_nm_film_percent": 24, "width_of_hyperbolic_range_eV": 0.44, "absorption_of_a_small_sphere_in_water_um2_per_um3": {"400 to 700 nm": 12, "700 to 1350 nm": 3.3}, "mean_interband_ε2_from_800_to_2500_nm": 17}, "ground_state": {"method": "r²SCAN", "program": "dft", "energy_above_hull_meV_per_atom": 19, "magnetic_order": "none"}, "notes_on_the_results": {"notes": ["The free electrons' plasma energy is 5.53 eV (6.6 across c and 2.1 along c). The plasmon is given for light polarised across c, where the crystal conducts best. That polarisation's ε₁ first rises through zero at 1.06 eV, but with an ε₂ of 15 that is too damped to count as a plasmon. That polarisation has no plasmon up to 24 eV.", "Up to 8 eV, the mean ε₂ of the transitions between bands has local peaks of 38 at 1.4 eV and 22 at 3.7 eV. For light polarised across c, the ε₂ of the transitions between bands is already over 1 at 0.3 eV, the lowest energy that is looked at, so no onset is given.", "At 633 nm, by axis, ε is −11 + 21i across c and 34 + 15i along c. Depending on the polarisation, it reflects 66% across c and 52% along c, a contrast of 14 points.", "Between 0.5 and 5 eV, a small sphere of it in water absorbs with its most prominent peak at 2.77 eV, where its cross-section for each volume is 16 μm² per μm³ and ε is 2.4 + 12i for the polarisation that absorbs most. By 5 eV that cross-section has risen further, to 33. The sphere's plasmon needs ε₁ near −3.5 and a small ε₂.", "From 0.48 eV to 0.92 eV the crystal is hyperbolic: ε₁ is negative for one polarisation and positive for another, and in both larger in size than ε₂. The loss matters least at 0.56 eV, where ε is −106 + 35i across c and 13 + 4.1i along c. Its lower end is set by the positive ε₁, where ε is 5.5 + 6.6i along c. Its upper end is set by the negative ε₁, where ε is −16 + 16i across c."]}, "run_times": {"this_property": ["r²SCAN single point with independent-particle optics (6 atoms, 784 k-points, 45 empty bands): 8.9 min on 4 vCPUs (AMD EPYC)."]}}